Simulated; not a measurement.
{"formula": "CuMgInTe3", "space_group": "Cm", "property": "point defect", "of": {"defect": "Mg on Cu's site"}, "method": {"name": "HSE06 supercell at one k-point, with the atoms held where r²SCAN+rVV10 left them after a search in PBEsol, and corrected for its size", "program": "VASP 6.6.1, with our DFT code for the band gap and the permittivities, and pydefect 0.10.1 for the correction"}, "notes": ["Charges from +1 to −1 were calculated, in a supercell of 48 atoms whose images lie 10.9 Å apart. There, at one mean-value k-point, away from Γ, VASP relaxed twelve defect structures with PBEsol, and then, with r²SCAN+rVV10, the best at each charge that the defect held. A relaxation stops, often at its first step in the second functional, once it is predicted to gain under 4 meV more in the first or 8 meV in the second, and that gain is counted. One that runs out of steps may have up to 50 meV left. The size correction (after Kumagai and Oba) uses a static permittivity of 10.5 to 11.0 by axis.", "Only the nearest neighbours are listed, so longer bonds may be left out.", "A shallow level's depth isn't the hybrid's own, since the model takes its mass and permittivity from the study in r²SCAN.", "The remaining notes are on the crystal's structure and ground state.", "r²SCAN+rVV10 puts Cu's and Ag's filled d levels too high, so such a compound's gap is typically 0.6 to 1.1 eV too narrow, and can close.", "With spin–orbit coupling a gap in r²SCAN+rVV10 is usually too narrow, so it needn't be nearer the real one than the gap without."], "caution": "Some of these results are doubtful; see the notes after them.", "values": {"host_band_gap_eV": 1.42, "stable_charges": [1, 0], "transition_levels": [{"charges": "+1/0", "above_valence_band_eV": 1.4, "below_conduction_band_eV": 0.02, "kind": "shallow donor"}]}, "structure": {"cell": {"a": 14.748, "b": 4.443, "c": 6.277, "beta": 115.18}, "sites": [["Cu", "2a", 0, 0, 0], ["Mg", "2a", 0.3384, 0, 0.3245], ["In", "2a", 0.6631, 0, 0.6373], ["Te", "2a", 0.1572, 0, 0.9131], ["Te", "2a", 0.4985, 0, 0.2042], ["Te", "2a", 0.8448, 0, 0.5957]], "relaxed_in": "r²SCAN+rVV10", "starting_structure": "a calculated one, made by putting other elements into a structure from the Materials Project or the Crystallography Open Database and relaxing it with the learned potential PET-OMat"}, "ground_state": {"method": "r²SCAN+rVV10", "program": "our DFT code", "energy_above_hull_meV_per_atom": 27, "magnetic_order": "none"}, "notes_on_the_results": {"notes": ["VASP then ran HSE06 on three of the defect's structures and on the perfect cell, with the atoms held. Those are the states that were stable in r²SCAN or might become so, and the hybrid hasn't tested any other charge. The valence-band top is the perfect cell's highest level, moved by r²SCAN's step from its k-point to the true top, and the gap of 1.4 eV is HSE06's by our DFT code. These values leave out spin–orbit coupling, which narrows the ground state's gap by 0.12 eV.", "As the Fermi level rises through the gap, the defect's charge goes from +1 to 0. (+1/0) is shallow: no deeper state of its electron was found, and a hydrogen-like model with a calculated band mass of 0.14 free-electron masses binds it by roughly 0.017 eV. No negative state was found to be stable in the gap (though the crossing (+1/−1) lies only 0.21 eV inside the conduction band).", "Counting from the valence-band top, the study from r²SCAN+rVV10's energies, in the same gap, has (+1/0) shallow, about 0.017 eV from the conduction-band bottom by a hydrogen-like model.", "At a charge of +1, it has 4 Te at 2.75 to 2.78 Å, where Cu had 4 Te at 2.57 to 2.60 Å.", "At a charge of −1 at least one starting structure didn't settle, or rearranged the whole cell, and is left out."], "on_the_method": {"known_error": "This sort of defect wasn't checked systematically, but donors' levels deeper than 0.1 eV were 0.3 eV from measured ones on average, and anion vacancies' 0.5 eV."}}, "run_times": {"this_property": ["Our DFT code, r²SCAN single point, 2 runs (6 atoms): 12 s (48 k-points) and 22 s (192 k-points) on 4 vCPUs (AMD EPYC).", "Our DFT code, r²SCAN single point with band energies, 2 runs (6 atoms, 135 k-points): 18 s (bands at 22 k-points) and 35 s (bands at 164 k-points) on 4 vCPUs (AMD EPYC).", "Our DFT code, HSE06 single point with band energies (6 atoms, 72 k-points, bands at 3 k-points): 80 s on 16 vCPUs (AMD EPYC).", "Our DFT code, r²SCAN single point with band energies (6 atoms, 135 k-points, bands at 4 k-points): 12 s on 4 vCPUs (Intel Xeon 6975P-C).", "Our DFT code, r²SCAN DFPT Γ-point phonons, permittivity and Born charges with their ground state (6 atoms, 135 k-points, further k-points of its own for the field's response): 4.6 min on 4 vCPUs (Intel Xeon 6975P-C).", "pydefect, finite-size charge corrections, 21 runs: 1 to 5 s each on 4 vCPUs, summing to 58 s.", "Its runs, timed or not, include those on the perfect crystal, and the semilocal search for the defect's structures."]}}